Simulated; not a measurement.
{"material": "amorphous Ge₃₁Sb₂₃Se₂₅Te₂₁", "nominal_atomic_percent": {"Ge": 31.0, "Sb": 23.0, "Se": 25.0, "Te": 21.0}, "how_its_cells_were_made": "A learned potential (a NEP) cooled 6 melts of about 100 atoms (starting temperature 1200 K) at 0.7 K/ps, under 0.3 GPa, and another, PET-MAD, annealed them. VASP, in r²SCAN+rVV10 without spin, then relaxed each glass's atoms and volume at 0 K. The melts were cooled under a load, which was chosen to bring six trial glasses near their measured densities. So fast a quench leaves more disorder than a real glass has, and the composition may really crystallise or unmix.", "cell": "Number 5 of 6. One cell's values scatter about the glass's.", "atoms_in_the_cell": {"Ge": 30, "Sb": 22, "Se": 24, "Te": 20}, "structure": {"method": "A learned potential's quench, last relaxed in r²SCAN+rVV10 by our DFT code.", "cubic_cell_side_angstrom": 14.172, "positions_angstrom": {"Ge": [[7.42, 1.51, 5.99], [6.19, 0.48, 9.11], [2.61, 11.46, 13.08], [2.56, 11.62, 1.45], [12.96, 8.15, 1.37], [7.48, 6.75, 2.06], [11.38, 1.71, 12.36], [7.45, 3.3, 11.47], [12.93, 10.48, 4.82], [10.78, 13.87, 13.81], [5.89, 9.43, 4.46], [6.21, 8.91, 10.5], [0.66, 8.93, 7.75], [0.76, 0.01, 10.62], [3.12, 1.55, 14.17], [13.22, 0.42, 6.52], [5.5, 9.43, 0.75], [2.22, 1.52, 7.87], [9.31, 1.29, 2.73], [1.56, 5.83, 13.9], [7.26, 5.23, 4.12], [2.36, 5.72, 8.38], [0.66, 8.01, 5.3], [12.43, 7.29, 5.59], [12.08, 5.93, 12.82], [5.83, 6.92, 7.4], [2.18, 2.28, 5.44], [9.58, 4.61, 4.97], [3.75, 8.6, 10.86], [2.47, 10.03, 9.27]], "Sb": [[5.51, 3.22, 0.4], [10.16, 6.14, 10.97], [3.61, 0.39, 10.34], [13.36, 2.61, 0.06], [9.87, 10.32, 0.24], [9.4, 12.45, 6.16], [3.97, 7.65, 3.95], [5.61, 4.54, 6.18], [1.2, 13.3, 3.1], [6.21, 5.41, 12.59], [10.41, 11.79, 10.32], [7.5, 9.29, 12.88], [12.19, 2.09, 8.41], [5.13, 12.07, 4.6], [3.13, 4.63, 4.49], [6.92, 10.9, 8.84], [10.65, 7.02, 2.18], [1.91, 9.33, 2.9], [11.85, 6.19, 8.04], [11.85, 11.63, 12.83], [8.59, 6.69, 13.46], [10.71, 8.89, 8.12]], "Se": [[7.19, 8.57, 6.28], [10.91, 9.01, 4.75], [0.39, 2.91, 8.97], [11.88, 12.89, 5.22], [9.44, 5.24, 7.22], [7.52, 9.18, 2.68], [12.9, 10.36, 8.04], [0.99, 13.59, 7.47], [12.83, 8.18, 13.18], [11.15, 4.89, 0.65], [7.0, 6.85, 9.51], [1.11, 5.65, 5.85], [5.3, 0.48, 6.82], [12.06, 0.33, 10.45], [13.99, 4.61, 12.28], [3.22, 9.13, 13.18], [3.65, 7.85, 7.56], [9.88, 3.36, 11.12], [10.27, 2.34, 4.77], [10.25, 8.99, 10.66], [8.01, 13.69, 4.29], [11.81, 5.5, 4.05], [0.31, 7.07, 9.2], [0.47, 6.62, 1.98]], "Te": [[2.33, 11.31, 4.94], [13.01, 10.73, 1.97], [4.25, 11.7, 8.24], [13.87, 2.22, 4.69], [6.6, 2.87, 3.08], [1.87, 3.6, 1.32], [7.21, 1.4, 13.22], [0.87, 11.4, 11.06], [11.95, 0.45, 1.86], [0.58, 0.24, 13.41], [7.82, 12.3, 11.21], [4.81, 6.66, 1.42], [3.38, 6.09, 11.0], [6.49, 3.13, 9.08], [5.12, 12.33, 1.71], [3.38, 0.81, 3.57], [3.4, 2.79, 11.79], [4.68, 12.89, 12.45], [8.61, 12.77, 0.63], [9.17, 0.39, 7.89]]}}, "density": {"method": "The volume that VASP's r²SCAN+rVV10 gave after the learned potential's quench.", "known_error": "It was about 4% under the measured density in 32 chalcogenide glasses and films.", "g_per_cm3": 5.43}, "thermal_conductivity": {"method": "Calculated by the harmonic theory of Allen and Feldman, in r²SCAN+rVV10 without spin, by our plane-wave PAW DFT code. That relaxed the cell's atoms again at its volume, to 0.003 eV/Å, and found its force constants by perturbation theory, at 300 eV and Γ. They were interpolated to 4×4×4 wavevectors. The long-ranged forces of the Born charges are left out in this cell, where the filled and empty levels at that k-point, which may be a defect's, lie within 0.5 eV, and the levels there are smeared by 0.05 eV. A mode's diffusivity sums its couplings to the others by the heat flux, and we gave that sum's delta function a Gaussian's standard deviation of 0.36 meV, which is four spacings of the lower half of the modes. The modes have Bose–Einstein statistics, and the structure is frozen at every temperature. Anharmonicity, the long free paths of sound waves, any electrons' heat and a film's interfaces are left out.", "known_error": "It usually reads low, and it failed its check on changes. For about 35 chalcogenide glasses and films at room temperature, it gave a median of about 0.75 of the measured value, and 0.6 to 1.15 for eight in ten. Most bulk selenides read about 0.7, as did Ge₂Sb₂Te₅, the best-measured film, while one laboratory's films and two Te-rich glasses mostly read high. It followed the changes among bulk Ge–Ga–Se glasses, but among like tellurides it did worse than assuming none. Other temperatures are unchecked, and many such glasses soften or crystallise below 600 K.", "at_300_k_w_per_m_k": 0.173, "along_x_y_and_z_at_300_k_w_per_m_k": [0.168, 0.174, 0.178], "by_temperature_w_per_m_k": {"100 K": 0.161, "150 K": 0.168, "200 K": 0.171, "250 K": 0.172, "300 K": 0.173, "400 K": 0.174, "500 K": 0.174, "600 K": 0.175}}, "run_times": ["r²SCAN+rVV10 relaxation, perturbation theory and Allen–Feldman sums in our DFT code (96 atoms): 863 s on 16 vCPUs (AMD EPYC)."]}